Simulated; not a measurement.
{"formula": "K2CuVS4", "space_group": "Fddd", "property": "dielectric response", "method": {"name": "r²SCAN perturbation theory for the field, and r²SCAN+rVV10 finite displacements for the vibrations, at 0 K", "program": "dft", "known_error": "In our tests against measurements, in r²SCAN, electronic permittivities under 5, in transition metals' compounds, were typically 10% off (4 crystals), and static ones under 20 were 4% off (85, mostly measured at room temperature)."}, "notes": ["In our tests on crystals that have gaps under 1.5 eV and no Pb or Bi, the electronic permittivity was up to 40% off.", "Our six compounds of Cu had electronic permittivities 15 to 38% too high.", "The indices and the reflectance, at normal incidence, hold well below the gap and above the vibrations, and the polarisability is by Clausius and Mossotti's relation. A single permittivity is a mean over directions, and the single index and the reflectance follow from the mean electronic permittivity. The principal indices are listed lowest first, and the birefringence is their spread.", "Tensors have x along a and y in the plane of a and b, and a Born tensor is that of the atom at its site's listed position, with a row for each direction of the field.", "The listed frequencies are harmonic, at Γ and transverse, with each degenerate set given once. Stability away from Γ wasn't calculated.", "The remaining notes are on the crystal's structure and ground state.", "r²SCAN+rVV10 puts Cu's and Ag's filled d levels too high, so such a compound's gap is typically 0.6 to 1.1 eV too narrow, and can close."], "structure": {"origin_choice": 2, "cell": {"a": 5.378, "b": 12.738, "c": 22.366}, "sites": [["K", "16g", 0.125, 0.125, 0.4454], ["Cu", "8a", 0.125, 0.125, 0.125], ["V", "8b", 0.125, 0.125, 0.625], ["S", "32h", 0.1068, 0.2762, 0.9306]], "relaxed_in": "r²SCAN+rVV10", "starting_structure": "a calculated one from the Materials Project"}, "values": {"static_permittivity": 7.63, "electronic_permittivity": 4.85, "ionic_permittivity": 2.78, "refractive_index": 2.2, "principal_refractive_indices": [2.001, 2.097, 2.48], "birefringence": 0.479, "reflectance_below_the_gap": 0.141, "electronic_polarisability_Å3_per_formula_unit": 25.7, "static_permittivity_tensor": [[8.88, 0, 0], [0, 7.55, 0], [0, 0, 6.46]], "electronic_permittivity_tensor": [[6.15, 0, 0], [0, 4.4, 0], [0, 0, 4.0]], "born_charges_e": [{"site": "K", "mean": 1.25, "tensor": [[1.14, -0.01, 0], [0.02, 1.36, 0], [0, 0, 1.24]]}, {"site": "Cu", "mean": 0.12, "tensor": [[-0.34, 0, 0], [0, 0.34, 0], [0, 0, 0.35]]}, {"site": "V", "mean": 2.27, "tensor": [[3.71, 0, 0], [0, 1.8, 0], [0, 0, 1.3]]}, {"site": "S", "mean": -1.22, "tensor": [[-1.41, 1.11, -0.95], [0.46, -1.21, 0.76], [-0.29, 0.63, -1.03]]}], "infrared_active_frequencies_cm-1": [65, 86, 96, 97, 118, 119, 123, 127, 186, 187, 208, 244, 250, 295, 470, 472, 478], "permittivity_that_each_adds": [0.01, 0.29, 0.26, 0.31, 0.28, 0.13, 0.42, 0.49, 0.01, 0.01, 0.08, 0.02, 0.01, 0.0, 0.29, 0.11, 0.07], "other_optical_frequencies_cm-1": [37, 38, 54, 70, 89, 105, 107, 112, 117, 123, 127, 128, 131, 188, 189, 191, 200, 212, 245, 249, 286, 286, 297, 415, 420, 478, 482, 492], "highest_polar_longitudinal_frequency_cm-1": 503}, "ground_state": {"method": "r²SCAN+rVV10", "program": "dft", "energy_above_hull_meV_per_atom": 0, "magnetic_order": "none"}, "notes_on_the_results": {"notes": ["Of the 2.78 that the ions add to the mean permittivity, 0.49 comes from the vibration at 127 cm⁻¹ (kinetic energy 39% S, 38% K and 13% V), 0.42 from that at 123 cm⁻¹ (40% K, 36% S and 16% V) and 0.31 from that at 97 cm⁻¹ (48% Cu, 35% K and 16% S). The lowest vibration that adds 0.1 or more is at 86 cm⁻¹ (71% K, 17% Cu and 12% S), and adds 0.29. The polar vibrations' mean frequency, weighted by what each adds and taken over inverse squares, is 120 cm⁻¹.", "The lowest optical vibration's kinetic energy is 39% S, 29% K, 19% Cu and 13% V, and the highest one's 53% S and 46% V.", "The structure's symmetry forbids piezoelectricity."]}, "run_times": {"this_property": ["r²SCAN+rVV10 finite-difference Γ-point phonons with their ground state (16 atoms, 48 k-points): 68 s on 16 vCPUs (AMD EPYC).", "r²SCAN DFPT permittivity and Born charges with their ground state (16 atoms, 48 k-points, further k-points of its own for the field's response): 14 s on 16 vCPUs (AMD EPYC).", "Together these used 22 vCPU-minutes."]}}